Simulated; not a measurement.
{"formula": "Sc4HfSb5", "space_group": "Immm", "property": "Mössbauer parameters", "of": {"nucleus": "121Sb"}, "method": {"name": "r²SCAN+rVV10", "program": "dft", "known_error": "In our tests its isomer shifts missed 16 measured ones by 0.5 mm/s on average, and its quadrupole couplings missed 83 measured ones of various elements, three of them Sb's, by 10% in the median."}, "notes": ["The parameters are for atoms at rest. Velocities are for the γ ray of 37.13 keV. The coupling is eQVzz, for the ground level's tabulated quadrupole moment Q of −543 mb (Stone, IAEA, INDC(NDS)-0833, 2021). A site's number counts its element's sites in the structure's order.", "The isomer shift is against InSb, from the density at the nucleus by a straight line that is fitted to the measured shifts of 16 sites. In our tests that line put InSb itself at +0.47 mm/s, and not at zero. How well it ranks similar crystals hasn't been tested.", "Spin–orbit coupling is left out, which can move the gradients at and beside Hf and Sb. In our tests it moved some heavy elements' by next to nothing, and Bi's in Bi₂Se₃ by over half."], "caution": "Some of these results are doubtful; see the notes after them.", "structure": {"cell": {"a": 4.121, "b": 5.83, "c": 20.666}, "sites": [["Sc", "4i", 0, 0, 0.1997], ["Sc", "4i", 0, 0, 0.3994], ["Hf", "2a", 0, 0, 0], ["Sb", "2d", 0.5, 0, 0.5], ["Sb", "4j", 0.5, 0, 0.099], ["Sb", "4j", 0.5, 0, 0.2999]], "relaxed_in": "r²SCAN+rVV10", "starting_structure": "a calculated one from the Alexandria database"}, "values": {"sites": {"Sb1": {"isomer_shift_mm_per_s": 1.55, "quadrupole_coupling_mm_per_s": -0.41, "Vzz_1e21_V_per_m2": 0.93, "asymmetry": 0.18, "Vzz_axis": "along b (towards a neighbouring Hf)"}, "Sb2": {"isomer_shift_mm_per_s": 1.51, "quadrupole_coupling_mm_per_s": -0.42, "Vzz_1e21_V_per_m2": 0.95, "asymmetry": 0.38, "Vzz_axis": "along a"}, "Sb3": {"isomer_shift_mm_per_s": 1.39, "quadrupole_coupling_mm_per_s": -0.09, "Vzz_1e21_V_per_m2": 0.21, "asymmetry": 0.1, "Vzz_axis": "along c"}}, "mean_isomer_shift_mm_per_s": 1.47}, "ground_state": {"method": "r²SCAN+rVV10", "program": "dft", "energy_above_hull_meV_per_atom": 19, "magnetic_order": "none"}, "notes_on_the_results": {"notes": ["At Sb3, a coarser mesh of k-points changes the quadrupole coupling by 0.01 mm/s.", "By Löwdin's projections, Sb1's valence shell holds 1.57 s and 4.00 p electrons, of which the p orbital along the axis of Vzz holds 1.32 electrons, and the two across it 1.34 each on average; Sb2's valence shell holds 1.57 s and 3.98 p electrons, of which the p orbital along the axis of Vzz holds 1.32 electrons, and the two across it 1.33 each on average; Sb3's valence shell holds 1.60 s and 4.08 p electrons, of which the p orbital along the axis of Vzz holds 1.36 electrons, and the two across it 1.36 each on average. These counts move charge from anions to cations, so they compare only between sites with like neighbours, and to about 0.03 electron. In our tests an imbalance of under 0.2 electron followed the gradient poorly. In a few test crystals an s electron was worth about −19 mm/s of shift, and a p electron +1."]}, "run_times": {"this_property": ["r²SCAN+rVV10 single point with electric field gradients, 2 runs (10 atoms): 21 s (768 k-points) and 32 s (1,620 k-points) on 16 vCPUs (AMD EPYC).", "r²SCAN+rVV10 single point (10 atoms, 392 k-points): 16 s on 16 vCPUs (AMD EPYC).", "Together these used 18 vCPU-minutes."]}}